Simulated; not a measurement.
{"film": "amorphous In–Sb oxide (In:Sb = 5:1)", "defect": "an oxygen vacancy", "series": "Oxygen vacancies in amorphous In–Sb oxide (In:Sb = 5:1), from site to site", "method": "Plane-wave PAW DFT in our DFT code, at the one k-point (¼, ¼, ¼) and at the film's own fixed lattice. r²SCAN found the structures, with the middle of a smooth cutoff at 330 eV in the searches and then at 540 eV. HSE06, DD-PBE0 and HISS are single points at those structures, at 510 eV. DD-PBE0 has 1/ε∞ = 0.25 of exact exchange, by the film's calculated ε∞, and HISS is a double range-separated hybrid. An even number of electrons was relaxed without spin, and then tested for a lower magnetic state in r²SCAN, but in the hybrids only at saddles with a narrow gap. \"HSE06, relaxed\" is no single point, but has each structure converged again in HSE06. At each charge DFT relaxed starting structures about the site, and for a full shell that stayed there a learned potential proposed more. The lowest form at the site was taken, which needn't be the lowest in the cell. Where hops were searched, it then settled, step by step, into any lower minimum that it reaches with its electrons kept, either over less than 0.2 eV or, if that minimum is no hop away, by a way no higher than its lowest hop. Values are for the settled form unless they say otherwise. A vacancy lies at that O site of the perfect film which is left over when all O are matched to those by the least movement, so it can move while trapped electrons stay on some of the same metals. An ionised one often settles at another site, and its main level then includes that move. Annealing, which wasn't done, would let an ionised one find lower sites and the glass close up further about it, and so raise its levels. Where no other start held two electrons, some moved metals or an O by 1 to 3 Å to make room for them, and how fast such a form arises is unknown. A formation energy has the Fermi level at the conduction edge, counts O from ½O₂ and H from ½H₂ at rest, and has Kumagai and Oba's correction for a charge's images. A level (q/q′) is the Fermi level at which those charges tie. Levels are counted from the same method's conduction edge in the perfect cell, with its atoms at rest, so a negative one is in the gap and a positive one in the band. That edge is at Γ, from a 2×2×2 mesh. Electrons that spread over more than a quarter of the atoms are the band's, and give no value. Atoms' shares and charges, lengths and harmonic wavenumbers are r²SCAN's. A free energy adds the ideal gas and three modes for each atom that comes or goes, and no other change in the film's vibrations or edges. To see whether the glass itself had relaxed, each full shell's form was undone, with any missing O put back in the best of up to 25 holes. A form one hop away wasn't, and may include such a gain. It's the end of one of the lowest few hops, and others may end lower. A metal counts as bonded to O and to H within 2.65 and 2.45 Å for In and 2.55 and 2.25 Å for Sb. A bond to O is broken or made if it passes that by 0.15 Å on both sides. Coordinates are in Å from the O, the vacant site, the H or the middle of two H.", "film's_making": "The film is modelled by 6 cubic and periodic cells of 160 atoms, with no surface and no hydrogen of their own. They're fully oxidised (In at +3, Sb at +5), so no cation dopes them, and they have no carriers. A learned potential cooled each from a melt, at 30 K/ps from 1,900 to 700 K, at no pressure. Its cations began mixed at random, and cells so small can't show whether they would separate. 4 more of this film's cells were dropped for an O–O bond. r²SCAN relaxed the cells to zero pressure, though a cube keeps a shear stress, mostly of 1 to 2 GPa, and aged them: it put a vacancy (neutral, and +2) or a proton at each O, or a hydride beside each metal atom, relaxed, undid that and relaxed again, and kept forms that were over 0.04 eV lower with no O–O or metal–metal bond. A wider search can still find lower ones. A sputtered or ALD film isn't made so, and its structure may differ.", "known_errors": "A random sample of defects was repeated, across some tens of amorphous oxides of In or Sn with various other cations. At the same structures, 34 r²SCAN levels differed in VASP by 0.03 eV, and 70 formation energies by 0.05 (root mean squares; 2 and 4% of the gap). From each method's conduction edge, 136 levels lay on average 0.53 eV higher in r²SCAN than in the RPA with G₀W₀'s edge, and 0.38 higher in HSE06 (20 and 14% of G₀W₀'s gap). DD-PBE0's and HISS's differed from the RPA's by 2 and 4% of it (root mean squares), though their gaps are 19 and 23% wider. None of those was a one-electron level, or that of a hydroxyl's own search. The following tests are of the same methods in amorphous In–Ga–Zn oxides, and not in this film. At 34 sites r²SCAN's search was repeated with twice the effort and another seed. Of their 60 forms, 49 kept their energy within 0.05 eV. Seven came out lower, by up to 0.4 eV (about 30% of r²SCAN's gap), and four higher, by up to 0.75. Forms in five compositions were relaxed again in cells eight times as large, in r²SCAN at the lower cutoff and with no new search. Some bare vacancies then gave their electrons to the band, and fell by 0.4 to 1.5 eV (30% of r²SCAN's gap or more), so the small cell can hold forms that a film wouldn't. They were all three neutral ones whose filled level lay within 0.3 eV of the conduction edge, three of 13 from there to 0.7, and seven of nine at +1 within 0.6, but none of 13 deeper forms. With electrons kept at the defect, 39 levels moved by 0.05 eV (root mean square; 4% of that gap), and 81 formation energies by 0.06, but 20 others, in which more than five atoms move over 0.5 Å, by 0.18 (15%). Where the ionised vacancy barely stays at its site, how far it settles depends on the search. ", "lab_check": "Nothing that this method gives for defects in this film has been checked against measurements. Against six measured amorphous oxides with Sn or Mg, HSE06's gaps were on average 31% too narrow, and HISS's and DD-PBE0's 12 and 15% off (root mean squares). What follows is of the same method in oxides of In, Ga and Zn alone. We found no measured thermodynamic level or formation energy of this defect in an amorphous film, so those and their trends with composition are unchecked. In crystalline ZnO, each method makes the vacancy deep, with no stable +1 charge, as is observed. Its filled level's depth there was 32% (1.0 eV) less than its absorption peak's energy in HSE06, which misses our bar of 0.8 eV, and 9 to 11% less in DD-PBE0 and HISS. With no bar set, 53 neutral vacancies' filled levels in amorphous InGaZnO₄ were compared with the mean optical depths of states in two sorts of transistor, which were put down to vacancies only by comparison with DFT. On average HSE06's were 17 and 31% too shallow, DD-PBE0's 36 and 13% too deep, and HISS's within 15%. HSE06's gap of amorphous InGaZnO₄ is 21% under measured ones, and DD-PBE0's and HISS's are 8 to 9% over.", "cell": {"atoms": "In50 Sb10 O100", "side_Å": 12.8, "film's_density_g/cm³": 6.74}, "site": "cell 3, site 106 (InSb), an O that was chosen at random, apart from its cell's others, but its defect then led to a lower form of the cell, in which it needn't be a typical one", "that_O_in_the_perfect_film": {"its_metals_(and_how_many_O_each_has)": "Sb at 1.93 Å (6 O), In at 2.12 Å (5 O)", "Bader_charge_e": -1.29, "electron's_potential_energy_over_the_mean_at_O_eV": 0.83, "atoms_within_3.5_Å_xyz": "O 0.00 0.00 0.00; Sb -0.66 0.95 1.54; In 1.41 0.47 -1.51; O -2.07 -0.57 1.55; In -1.28 -2.26 0.55; O 0.93 0.43 2.55; O -0.19 0.23 -2.82; O -2.07 1.90 0.56; O 3.00 -0.37 -0.31; O 0.21 -2.52 1.88; O -0.64 -2.87 -1.27; O 0.16 2.78 1.58; O 1.12 2.54 -1.63; O -2.91 -1.12 -1.21; In -1.41 -1.50 -2.68"}, "cell's_gap_eV": {"r²SCAN": 0.97, "HSE06": 1.99, "DD-PBE0": 2.69, "HISS": 2.99, "HSE06, relaxed": 2.07}, "calculated_static_permittivity_in_the_correction": 16.4, "charges": [{"charge": "+2", "starting_structures": "29, of which 1 went to another place or bonding", "film's_change": {"furthest_move": "O by 0.58 Å", "move_over_0.5_Å": "2 O and 1 In", "bonds_broken": "1 In–O"}, "atoms_within_3.5_Å_xyz": "O 0.80 0.15 2.06; Sb -0.84 1.04 1.88; O -1.98 -0.59 1.53; In 1.77 0.37 -1.87; O -0.17 0.26 -2.58; O -1.89 1.79 0.45; In -1.38 -2.51 0.67; O 2.94 -0.42 -0.32; O -0.55 -2.78 -1.16; O 0.21 -2.67 1.86; O -2.88 -1.19 -1.14; In -1.39 -1.52 -2.62; O 1.62 2.42 -1.70; O 0.01 2.78 1.91", "formation_energy_eV": {"r²SCAN": 1.41, "HSE06": 1.37, "DD-PBE0": 1.99, "HISS": 2.32, "HSE06, relaxed": 1.45}, "of_which_the_images'_correction_in_r²SCAN_eV": 0.35, "a_lower_form_one_hop_away": {"hop": "the vacancy moves", "barrier_in_r²SCAN_eV": 0.46, "formation_energy_eV": {"r²SCAN": 1.14, "HSE06": 1.16, "DD-PBE0": 1.78, "HISS": 2.18, "HSE06, relaxed": 1.22}}}, {"charge": "+1", "starting_structures": "5, of which 3 gave electrons to the conduction band", "trapped_electrons": {"of_the_highest_filled_level": "Sb with 5 O has 23% (and gains 0.62 e)"}, "film's_change": {"furthest_move": "In by 1.67 Å", "move_over_0.5_Å": "4 In, 1 Sb and 12 O", "bonds_broken": "9 In–O and 2 Sb–O", "bonds_made": "8 In–O and 2 Sb–O"}, "trapped_electrons'_Kohn–Sham_level_eV": {"r²SCAN": -0.51, "HSE06": -1.09, "DD-PBE0": -1.75, "HISS": -1.77, "HSE06, relaxed": -0.92}, "formation_energy_eV": {"r²SCAN": 2.85, "HSE06": 2.9, "DD-PBE0": 3.22, "HISS": 3.79, "HSE06, relaxed": 2.89}, "of_which_the_images'_correction_in_r²SCAN_eV": 0.13}, {"charge": "0", "starting_structures": "27, of which 3 gave electrons to the conduction band", "trapped_electrons": {"of_the_highest_filled_level": "Sb with 4 O has 20% (and gains 1.08 e)"}, "film's_change": {"furthest_move": "Sb by 1.28 Å", "move_over_0.5_Å": "1 Sb, 9 O and 2 In", "bonds_broken": "3 In–O and 2 Sb–O", "bonds_made": "3 In–O and 1 Sb–O"}, "atoms_within_3.5_Å_xyz": "Sb -0.23 0.07 0.70; O -1.58 1.56 0.49; In 1.63 0.55 -1.70; O -1.98 -0.83 1.29; O 0.91 0.68 2.25; O 0.34 -1.77 1.83; O -0.20 0.23 -2.66; O -0.67 -2.53 -0.89; O 2.98 -0.31 -0.31; O 1.24 2.58 -1.57; In -1.51 -1.52 -2.59; In -1.24 -2.97 1.12; In -3.40 0.33 0.20", "trapped_electrons'_Kohn–Sham_level_eV": {"r²SCAN": -0.92, "HSE06": -1.63, "DD-PBE0": -2.3, "HISS": -2.36, "HSE06, relaxed": -1.67}, "formation_energy_eV": {"r²SCAN": 2.3, "HSE06": 2.23, "DD-PBE0": 2.23, "HISS": 2.74, "HSE06, relaxed": 2.21}}], "level_(+2/0)_from_the_conduction_edge_eV": {"r²SCAN": 0.44, "HSE06": 0.43, "DD-PBE0": 0.12, "HISS": 0.21, "HSE06, relaxed": 0.38}, "that_level_with_the_lower_forms_one_hop_away_eV": {"r²SCAN": 0.58, "HSE06": 0.54, "DD-PBE0": 0.23, "HISS": 0.28, "HSE06, relaxed": 0.49}, "stable_charge_at_the_conduction_edge,_before_any_hop": {"r²SCAN": "+2", "HSE06": "+2", "DD-PBE0": "+2", "HISS": "+2", "HSE06, relaxed": "+2"}, "those_methods_agree_on_it": true, "levels_with_every_charge_at_the_chosen_site_eV": {"(+2/+1)": {"r²SCAN": 1.45, "HSE06": 1.53, "DD-PBE0": 1.23, "HISS": 1.47, "HSE06, relaxed": 1.44}, "(+1/0)": {"r²SCAN": -0.56, "HSE06": -0.67, "DD-PBE0": -0.99, "HISS": -1.06, "HSE06, relaxed": -0.68}}, "correlation_energy_U_there,_the_second_electron's_level_less_the_first's_eV": {"r²SCAN": -2.0, "HSE06": -2.19, "DD-PBE0": -2.21, "HISS": -2.53, "HSE06, relaxed": -2.12}, "notes": ["Adding this defect and undoing it lowered the cell by 0.72 eV in r²SCAN, so the search began again from the lower cell, in which the chosen O may have moved, and all values are counted from that.", "At charge +1, in r²SCAN, the highest filled level lies over the conduction edge or within 0.6 eV of it, so in a larger cell the band may take its electrons."], "note_on_the_runs": "A run of rough relaxations has up to four, with the time of all and the steps of the longest.", "run_times": ["rough r²SCAN relaxations of a search, in our DFT code, 85 runs (159 to 160 atoms): 49 to 2,687 s each on 4 vCPUs (AMD EPYC, Intel Xeon).", "relaxations with a learned potential, and not DFT, 6 runs (159 atoms): 4 to 10 s each on one shared H100.", "r²SCAN relaxation and single point, in our DFT code, 6 runs (159 to 160 atoms): 131 to 1,135 s each on 8 vCPUs (AMD EPYC, Intel Xeon).", "single points in HSE06, DD-PBE0, HISS, with the search for lower states, in our DFT code, 4 runs (159 to 160 atoms): 613 to 3,595 s each on 16 vCPUs (AMD EPYC, Intel Xeon).", "HSE06 relaxation and single point, in our DFT code, 4 runs (159 to 160 atoms): 397 to 1,913 s each on 16 vCPUs (AMD EPYC).", "the molecule O₂ in each method, in our DFT code (2 atoms): 82 s on one H200.", "r²SCAN force constants by finite differences, in our DFT code (160 atoms): 212 s on 8 vCPUs (AMD EPYC).", "single points in r²SCAN, HSE06, DD-PBE0, HISS, with the search for lower states, in our DFT code (160 atoms): 2,404 s on 32 vCPUs (AMD EPYC).", "single points in HSE06, with the search for lower states, in our DFT code (160 atoms): 38 s on one H100."]}